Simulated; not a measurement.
{"formula": "CaRhIn", "space_group": "Pnma", "property": "phonon spectrum", "method": {"name": "harmonic phonons by finite displacements in r²SCAN", "program": "The DFT code for the forces and phonopy 4.13 for the interpolation, with our own scripts for the force constants and sums", "known_error": "In our tests on crystals that r²SCAN makes metals without moments, the entropy at 298 K was typically 2% from the measured one and at worst 13% too low (13 crystals), the highest optical frequency at Γ, without any longitudinal shift, typically 4% and at worst 14% (14), and the zone's boundary wasn't tested."}, "notes": ["The force constants are from frozen waves at 8 distinct wavevectors, on a superlattice that is at least 8 Å across.", "The electrons are smeared by 0.15 eV, which weakens any anomaly that comes from the Fermi surface.", "On a superlattice under 10 Å across the displacements may be off by 5% or more, since it has few of the long waves on which they rest.", "The sums over the modes are given whether or not the crystal survives to each temperature, and leave out anharmonicity, thermal expansion and the electrons' part.", "The k-points can move a metal's low modes far: in our tests a denser mesh raised one by half in one metal, and made a large imaginary one real in another.", "An instability that the Fermi surface causes between the calculated wavevectors could be missed, as could a weak one to a uniform strain.", "The Debye temperature is that of a Debye spectrum with the same mean frequency, and can lie far from the usual one, which rests on the sound waves.", "The dispersion's lines are in the reciprocal axes of the conventional cell, and run from Γ up to the wave that doubles the primitive cell. A point with * is interpolated, which is least sure for the lowest branches, and can make a real mode imaginary. On a superlattice under 10 Å across, a low mode with * can be off by half or more, as one was in our test of HfVGe.", "Wavevectors q are in the reciprocal axes of the conventional cell."], "structure": {"cell": {"a": 7.303, "b": 4.339, "c": 8.254}, "sites": [["Ca", "4c", 0.0246, 0.25, 0.1766], ["Rh", "4c", 0.2786, 0.25, 0.8772], ["In", "4c", 0.1507, 0.25, 0.5669]], "relaxed_in": "r²SCAN", "starting_structure": "a calculated one from the Materials Project"}, "values": {"has_imaginary_modes": false, "highest_frequency_cm-1": 206, "optical_frequencies_at_gamma_cm-1": [64, 71, 74, 77, 77, 88, 89, 108, 119, 120, 123, 126, 135, 135, 137, 139, 141, 142, 142, 152, 152, 156, 156, 163, 172, 172, 179, 180, 185, 185, 193, 194, 199], "frequencies_at_zone_boundary_cm-1": {"q = (0, 0, 1/2)": [39, 39, 46, 46, 79, 79, 82, 82, 86, 86, 94, 94, 121, 121, 123, 123, 137, 137, 144, 144, 148, 148, 154, 154, 158, 158, 159, 159, 169, 169, 176, 176, 191, 191, 203, 203], "q = (1/2, 0, 0)": [43, 43, 45, 45, 69, 69, 78, 78, 82, 82, 109, 109, 118, 118, 125, 125, 141, 141, 142, 142, 142, 142, 150, 150, 160, 160, 171, 171, 174, 174, 175, 175, 185, 185, 198, 198], "q = (1/2, 0, 1/2)": [53, 53, 57, 57, 70, 70, 71, 71, 90, 90, 91, 91, 119, 119, 129, 129, 139, 139, 145, 145, 146, 146, 150, 150, 161, 161, 163, 163, 165, 165, 173, 173, 183, 183, 206, 206], "q = (0, 1/2, 1/2)": [58, 58, 60, 60, 75, 75, 76, 76, 102, 102, 104, 104, 116, 116, 120, 120, 121, 121, 137, 137, 150, 150, 152, 152, 153, 153, 172, 172, 179, 179, 182, 182, 190, 190, 198, 198], "q = (1/2, 1/2, 1/2)": [60, 60, 60, 60, 69, 69, 69, 69, 103, 103, 103, 103, 116, 116, 116, 116, 128, 128, 128, 128, 150, 150, 150, 150, 170, 170, 170, 170, 178, 178, 178, 178, 195, 195, 195, 195], "q = (0, 1/2, 0)": [61, 61, 63, 63, 74, 74, 80, 80, 93, 93, 95, 95, 111, 111, 123, 123, 126, 126, 135, 135, 149, 149, 160, 160, 161, 161, 162, 162, 168, 168, 188, 188, 194, 194, 201, 201], "q = (1/2, 1/2, 0)": [65, 65, 65, 65, 70, 70, 70, 70, 95, 95, 95, 95, 114, 114, 114, 114, 133, 133, 133, 133, 153, 153, 153, 153, 163, 163, 163, 163, 177, 177, 177, 177, 197, 197, 197, 197]}, "dispersion_cm-1": {"(ζ, 0, 0)": {"ζ = 0": [0, 0, 0, 64, 71, 74, 77, 77, 88, 89, 108, 119, 120, 123, 126, 135, 135, 137, 139, 141, 142, 143, 152, 152, 156, 156, 163, 172, 172, 179, 180, 185, 185, 193, 194, 199], "ζ = 1/4*": [23, 23, 43, 58, 64, 71, 75, 79, 85, 86, 110, 115, 117, 123, 124, 130, 137, 138, 139, 142, 146, 146, 148, 151, 158, 162, 163, 167, 173, 178, 181, 182, 184, 188, 196, 199], "ζ = 1/2": [43, 43, 45, 45, 69, 69, 78, 78, 82, 82, 109, 109, 118, 118, 125, 125, 141, 141, 142, 142, 142, 142, 150, 150, 160, 160, 171, 171, 174, 174, 175, 175, 185, 185, 198, 198]}, "(0, ζ, 0)": {"ζ = 0": [0, 0, 0, 64, 71, 74, 77, 77, 88, 89, 108, 119, 120, 123, 126, 135, 135, 137, 139, 141, 142, 143, 152, 152, 156, 156, 163, 172, 172, 179, 180, 185, 185, 193, 194, 199], "ζ = 1/4*": [38, 42, 58, 66, 72, 75, 79, 79, 83, 86, 111, 111, 114, 114, 120, 126, 130, 132, 133, 143, 144, 148, 152, 157, 159, 160, 165, 167, 170, 173, 189, 189, 191, 191, 194, 197], "ζ = 1/2": [61, 61, 63, 63, 74, 74, 80, 80, 93, 93, 95, 95, 111, 111, 123, 123, 126, 126, 135, 135, 149, 149, 160, 160, 161, 161, 162, 162, 168, 168, 188, 188, 194, 194, 201, 201]}, "(0, 0, ζ)": {"ζ = 0": [0, 0, 0, 64, 71, 74, 77, 77, 88, 89, 108, 119, 120, 123, 126, 135, 135, 137, 139, 141, 142, 143, 152, 152, 156, 156, 163, 172, 172, 179, 180, 185, 185, 193, 194, 199], "ζ = 1/4*": [19, 23, 43, 57, 66, 71, 78, 86, 86, 89, 105, 109, 122, 122, 125, 127, 133, 140, 140, 141, 144, 149, 152, 153, 153, 157, 164, 168, 172, 174, 175, 178, 188, 192, 200, 201], "ζ = 1/2": [39, 39, 46, 46, 79, 79, 82, 82, 86, 86, 94, 94, 121, 121, 123, 123, 137, 137, 144, 144, 148, 148, 154, 154, 158, 158, 159, 159, 169, 169, 176, 176, 191, 191, 203, 203]}}, "density_of_states": {"bin_width_cm-1": 20, "percent_of_modes": [0, 1, 6, 13, 8, 12, 12, 17, 16, 12, 2]}, "mean_frequency_cm-1": 129, "mean_frequency_by_element_cm-1": {"Ca": 159, "Rh": 111, "In": 117}, "debye_temperature_of_the_mean_frequency_K": 248, "widest_gap_cm-1": 0, "zero_point_energy_meV_per_atom": 24.0, "vibrational_free_energy_meV_per_atom": {"50 K": 23, "100 K": 18, "200 K": -6, "298 K": -41, "600 K": -193, "1000 K": -455}, "vibrational_entropy_J_per_K_mol_atoms": {"50 K": 5.0, "100 K": 15.0, "200 K": 29.7, "298 K": 39.2, "600 K": 56.3, "1000 K": 68.9}, "isochoric_heat_capacity_J_per_K_mol_atoms": {"50 K": 9.8, "100 K": 18.6, "200 K": 23.1, "298 K": 24.1, "600 K": 24.7, "1000 K": 24.9}, "isochoric_specific_heat_at_298_K_J_per_g_K": 0.28, "mean_on_site_force_constant_N_per_m": {"Ca": 62, "Rh": 85, "In": 106}, "rms_displacement_along_one_axis_at_298_K_Å": {"Ca": 0.104, "Rh": 0.102, "In": 0.096}, "rms_displacement_along_one_axis_at_0_K_Å": {"Ca": 0.054, "Rh": 0.042, "In": 0.039}, "rms_displacement_by_axis_at_298_K_Å": {"Ca": {"a": 0.102, "b": 0.108, "c": 0.103}, "Rh": {"a": 0.103, "b": 0.102, "c": 0.099}, "In": {"a": 0.098, "b": 0.096, "c": 0.094}}}, "ground_state": {"method": "r²SCAN", "program": "dft", "energy_above_hull_meV_per_atom": 0, "magnetic_order": "none"}, "notes_on_the_results": {"notes": ["The zone's boundary is listed only where a wave doubles the cell. The softest mode there has 44% of its kinetic energy on In, 43% on Rh and 13% on Ca, and moves the atoms mostly along a.", "The spectrum has no gap wider than 6 cm⁻¹."]}, "run_times": {"this_property": ["r²SCAN single point (12 atoms, 256 k-points): 75 s on 4 vCPUs (Intel Xeon).", "r²SCAN single point, 50 runs: from 18 s (12 atoms, 256 k-points) to 3.3 min (24 atoms, 128 k-points) on 16 vCPUs, summing to 68 min.", "phonopy, phonon spectrum and thermal properties from given force constants (12 atoms): 2 s on 4 vCPUs (AMD EPYC).", "phonopy, phonon density of states from given force constants (12 atoms): 1 s on 4 vCPUs (AMD EPYC).", "phonopy, phonon dispersion from given force constants (12 atoms): 2 s on 4 vCPUs (AMD EPYC).", "Together these used 18 vCPU-hours."]}}